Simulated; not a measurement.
{"formula": "IrPdIn2", "space_group": "P4/mmm", "property": "relaxed structure and formation energy", "method": {"name": "r²SCAN", "program": "our DFT code", "known_error": "On alloys and other crystals with few anions or none in our tests, it missed measured formation enthalpies by 0.05 eV per atom and volumes by 1.5% on average. Its competing phases and elements may have used any of our builds. Put on one zero, their energies agreed within 0.13 meV per atom in nine of ten, but about one magnetic run in fifty ended in another state."}, "notes": ["A learned potential took the relaxation's first steps, and DFT finished it. No distortion of lower symmetry was looked for, except any that an order of spins or orbitals brings, so the crystal may be unstable against one.", "The values with spin–orbit coupling rest on a further run, with no atom moved. All the others leave it out. In our tests on six compounds, our DFT code and VASP differed by 0.01 eV per atom on average in the coupling's effect on the formation energy.", "The hull is built from a list of measured and predicted phases of these elements, in the same method. Most of those were relaxed by a learned potential and then loosely by DFT, which in a few left the potential's cell as it was.", "In our tests the cohesive energies of 22 transition metals missed by 0.4 eV per atom on average, and a compound carries its elements' errors in proportion.", "The states at the Fermi level are averaged over about 0.1 eV.", "The formation energy is relative to fcc Ir, fcc Pd (ferromagnetic in r²SCAN, unlike the real metal; the moments lower that metal by about 10 meV per Pd atom) and tetragonal In.", "Our list of phases has no other structure of this formula, so none was compared."], "structure": {"cell": {"a": 3.072, "c": 7.245}, "sites": [["Ir", "1a", 0, 0, 0], ["Pd", "1b", 0, 0, 0.5], ["In", "2h", 0.5, 0.5, 0.2448]], "relaxed_in": "r²SCAN", "before_relaxation": {"source": "a calculated one from the Alexandria database", "space_group": "P4/mmm", "cell": {"a": 3.096, "c": 7.328}, "sites": [["Ir", "1a", 0, 0, 0], ["Pd", "1b", 0, 0, 0.5], ["In", "2h", 0.5, 0.5, 0.2449]]}}, "values": {"formation_energy_eV_per_atom": -0.365, "energy_above_hull_meV_per_atom": 35, "cohesive_energy_eV_per_atom": 4.37, "band_gap_eV": 0.0, "states_at_fermi_level_per_eV_per_atom": 0.22, "unenhanced_sommerfeld_coefficient_mJ_per_K2_per_mol_of_atoms": 0.51, "density_g_per_cm3": 12.83, "volume_Å3_per_atom": 17.09, "magnetic_order": "none", "formation_energy_with_spin_orbit_eV_per_atom": -0.35, "band_gap_with_spin_orbit_eV": 0.0, "states_at_fermi_level_with_spin_orbit_per_eV_per_atom": 0.22, "dimensions_of_bonding": 3, "is_polar": false, "nearest_neighbours_Å": {"Ir–In": 2.8, "Pd–In": 2.85}, "neighbours": {"Ir": "8 In at 2.80 Å and 4 Ir at 3.07 Å [cuboctahedron]", "Pd": "8 In at 2.85 Å and 4 Pd at 3.07 Å [cuboctahedron]", "In": "4 Ir at 2.80 Å, 4 Pd at 2.85 Å and 4 In at 3.07 Å [cuboctahedron]"}, "shortest_distances_of_other_pairs_Å": {"Ir–Pd": 3.62}, "lowest_mixture_of_other_formulas": [{"formula": "Pd2In3", "space_group": "P-3m1", "share_of_atoms": 0.625, "formation_energy_eV_per_atom": -0.556, "structure_is_from": "the Materials Project"}, {"formula": "IrIn2", "space_group": "Fm-3m", "share_of_atoms": 0.188, "formation_energy_eV_per_atom": -0.282, "structure_is_from": "Alexandria"}, {"formula": "Ir", "share_of_atoms": 0.188}], "energy_above_that_mixture_meV_per_atom": 35}, "notes_on_the_results": {"notes": ["No lower state came from starting with parallel spins. The first, coarse run had moments, which died in the relaxation."]}, "run_times": {"relaxation_and_ground_state": ["The learned potential PET-MAD, first guess at the structure, which DFT may not use (4 atoms): 17 s on 4 vCPUs (AMD EPYC).", "Our DFT code, r²SCAN single point, 4 runs (4 atoms): from 6 s (486 k-points, light settings) to 8 s (486 k-points, spin-polarised, light settings) on 4 vCPUs (AMD EPYC), summing to 29 s.", "Our DFT code, r²SCAN relaxation, 2 runs (4 atoms, 576 k-points, spin-polarised, 7 steps): 25 to 27 s each on 4 vCPUs (AMD EPYC).", "Our DFT code, r²SCAN relaxation (4 atoms, 3,072 k-points, 6 steps): 14 s on 16 vCPUs (AMD EPYC).", "Our DFT code, r²SCAN single point with band energies (4 atoms, 648 k-points, bands at 286 k-points): 13 s on 4 vCPUs (AMD EPYC).", "Our DFT code, r²SCAN single point with density of states (4 atoms, 2,000 k-points): 21 s on 4 vCPUs (AMD EPYC).", "Our DFT code, r²SCAN+SOC single point with density of states (4 atoms, 2,000 k-points): 16 s on 16 vCPUs (AMD EPYC).", "Together these used 17 vCPU-minutes."]}}